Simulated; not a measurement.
{"material": "amorphous Hf₇₂Al₁₇Zr₁₁ oxide", "family": "amorphous high-κ oxides", "design": {"base": "Hf", "second": "Zr", "second_percent": 11, "third": "Al", "third_percent": 17, "fourth": null, "fourth_percent": 0, "nitrogen": 0}, "nominal_atomic_percent": {"Al": 5.83, "Hf": 24.7, "O": 65.69, "Zr": 3.77}, "method": "One cell of this glass, which learned potentials quenched from the melt and DFT then relaxed. One cell's values scatter about the glass's. Springs kept the hot anions from pairing. So fast a quench leaves more disorder than a real glass has, and the composition may really crystallise or unmix. VASP then calculated the cells in r²SCAN+rVV10 at one k-point, without spin. A cell counts as relaxed if no force is over 0.15 eV/Å. A learned potential proposes how the ions follow a strain or a field, and directions in which it slides are pinned. That can leave one cell's modulus a fifth too high. The moduli are Voigt's averages, an upper bound. Neighbours are counted within 1.32 times the cation's usual distance to its three nearest anions, and their means are over the cations. The mean bond length averages each kind of bond's median. The formation energy is from the elements' crystals and molecules, whose runs had their own cutoff and k-meshes, with no correction. The electrons' responses are plain r²SCAN's. The spectrum is of independent electrons on a finer mesh, with the empty bands raised by HSE06's shift. Tauc's line is fitted where α is 30,000 to 200,000 per cm, and no gap is given where it ends well below the cells' lowest transitions. The index is at 633 nm, from ε∞ in a finite field, with that spectrum's dispersion.", "check_against_measurements": {"summary": "Against measurements on dense films and bulk glasses of oxides and oxynitrides, this method's mean error, and its root-mean-square error in a change, were: density 1% low and 5% (45 cases); Young's modulus 18% low and 21% (29 cases); index 1% high and 3% (34 cases); dielectric constant κ 3% low and 37% (76 cases); Tauc gap 13% low and 23% (31 cases, and 1 with no value). Over amorphous materials of all sorts, they were 1% high and 2% for 50 bond lengths, and 1% high and 13% for 53 coordination numbers. No formation energy or thermal conductivity was compared.", "properties": {"density": {"bar": "met", "least_change_taken_as_resolved": "12%"}, "Young's modulus": {"bar": "missed, with an error in a change of 21% (23% among films), against a bar of 11% and 64% for predicting no change", "least_change_taken_as_resolved": "26%"}, "refractive index": {"bar": "missed, with an error in a change of 4.1% among films, against a bar of 3.5% and 19% for predicting no change", "least_change_taken_as_resolved": "7%"}, "dielectric constant κ": {"bar": "missed, with an error in a change of 37% (45% among films), against a bar of 15% and 90% for predicting no change", "least_change_taken_as_resolved": "57%"}, "Tauc gap": {"bar": "missed, with an error in a change of 23%, against a bar of 9% and 39% for predicting no change", "least_change_taken_as_resolved": "26%"}, "mean bond length": {"bar": "missed, with an error in a change of 2.7% among films, against a bar of 2% and 22% for predicting no change", "least_change_taken_as_resolved": "4%"}, "mean coordination number": {"bar": "missed, with an error in a change of 13% (15% among films), against a bar of 10% and 69% for predicting no change", "least_change_taken_as_resolved": "17%"}}}, "atoms_in_the_cell": {"Al": 6, "Hf": 25, "O": 65, "Zr": 3}, "density_g_per_cm3": 8.37, "youngs_modulus_gpa": 155.711, "mean_coordination": 6.265, "mean_bond_length_angstrom": 2.072, "formation_energy_ev_per_atom": -3.621, "static_dielectric_constant": 17.875, "refractive_index": 2.064, "tauc_gap_ev": 5.361, "bulk_modulus_gpa": 132.91, "shear_modulus_gpa": 59.671, "electronic_dielectric_constant": 4.139, "hse06_gap_between_levels_at_gamma_ev": 5.22, "failures": [], "structure_from_the_learned_potential": {"cubic_cell_side_angstrom": 10.571, "positions_angstrom": {"Al": [[9.734, 3.228, 7.349], [1.246, 8.106, 4.559], [8.193, 2.986, 10.369], [5.482, 9.632, 9.66], [7.158, 9.991, 6.71], [4.254, 1.864, 5.693]], "Hf": [[8.164, 8.32, 4.595], [4.666, 2.626, 0.299], [10.416, 5.797, 9.826], [2.288, 5.496, 2.164], [7.135, 0.465, 1.776], [9.902, 2.952, 2.561], [1.535, 5.576, 7.139], [7.715, 2.299, 4.828], [6.497, 1.676, 8.409], [4.723, 4.584, 7.229], [1.374, 2.712, 4.689], [7.353, 5.247, 2.351], [1.856, 2.359, 8.026], [7.505, 5.477, 5.764], [8.2, 8.267, 0.077], [9.951, 8.516, 7.488], [2.542, 0.312, 2.498], [4.775, 3.327, 3.335], [2.626, 9.92, 6.702], [1.606, 2.778, 0.591], [5.002, 8.001, 1.531], [3.67, 7.035, 9.298], [2.34, 10.149, 9.818], [0.152, 8.647, 2.074], [5.095, 9.632, 4.366]], "O": [[0.088, 4.122, 8.659], [3.081, 8.749, 8.231], [1.069, 1.803, 2.363], [8.978, 9.587, 1.488], [1.041, 1.346, 9.815], [10.54, 6.661, 7.866], [0.899, 8.91, 6.18], [7.381, 1.167, 6.506], [0.616, 9.713, 8.701], [7.49, 6.563, 3.933], [5.534, 1.677, 1.896], [6.377, 3.253, 9.824], [5.773, 4.21, 1.681], [10.484, 1.595, 7.573], [1.827, 6.254, 9.316], [7.025, 9.818, 3.457], [6.816, 5.011, 7.71], [1.749, 6.47, 5.318], [8.464, 6.726, 9.329], [1.206, 4.177, 3.387], [10.015, 8.109, 3.943], [6.365, 8.798, 5.71], [1.601, 7.25, 2.82], [4.419, 0.095, 5.985], [4.013, 3.634, 5.293], [3.967, 9.007, 10.471], [6.388, 10.134, 8.234], [3.29, 3.518, 1.679], [3.067, 1.075, 0.691], [6.865, 6.912, 1.189], [7.874, 1.151, 10.524], [5.204, 0.919, 9.808], [8.796, 9.453, 9.077], [10.013, 2.182, 4.48], [5.113, 2.526, 7.276], [2.79, 4.045, 7.531], [2.971, 0.698, 8.272], [5.742, 1.748, 4.527], [8.503, 2.525, 8.621], [8.504, 3.715, 6.121], [4.263, 9.773, 2.493], [5.525, 5.829, 5.763], [3.518, 6.373, 7.15], [1.336, 9.71, 3.581], [8.787, 9.577, 6.201], [4.696, 5.244, 9.213], [6.449, 9.42, 0.617], [0.936, 4.74, 0.758], [3.271, 8.638, 5.102], [3.264, 1.717, 3.833], [3.689, 6.635, 0.886], [3.842, 5.319, 3.434], [5.792, 7.635, 9.461], [8.151, 1.907, 2.807], [9.152, 4.693, 2.815], [0.665, 3.8, 6.279], [1.408, 9.708, 0.993], [2.967, 3.044, 9.719], [9.845, 2.556, 0.526], [8.571, 7.076, 6.227], [8.218, 4.703, 0.283], [5.057, 7.674, 3.528], [6.784, 4.047, 4.146], [2.335, 1.553, 6.146], [10.025, 7.331, 0.67]], "Zr": [[9.75, 0.773, 9.331], [6.699, 5.629, 9.613], [3.873, 6.646, 4.954]]}}, "structure_relaxed_by_dft": {"cubic_cell_side_angstrom": 10.561, "positions_angstrom": {"Al": [[9.727, 3.219, 7.336], [1.25, 8.109, 4.558], [8.186, 2.974, 10.358], [5.473, 9.618, 9.648], [7.152, 9.978, 6.705], [4.256, 1.86, 5.702]], "Hf": [[8.15, 8.324, 4.57], [4.656, 2.631, 0.285], [10.411, 5.79, 9.823], [2.3, 5.486, 2.165], [7.117, 0.471, 1.766], [9.891, 2.955, 2.548], [1.536, 5.574, 7.14], [7.72, 2.294, 4.819], [6.501, 1.665, 8.402], [4.725, 4.576, 7.22], [1.371, 2.695, 4.675], [7.342, 5.241, 2.354], [1.847, 2.371, 8.02], [7.498, 5.475, 5.756], [8.198, 8.25, 0.077], [9.923, 8.502, 7.469], [2.538, 0.316, 2.478], [4.765, 3.314, 3.328], [2.61, 9.924, 6.698], [1.602, 2.779, 0.581], [4.999, 8.002, 1.538], [3.672, 7.024, 9.289], [2.338, 10.139, 9.802], [0.152, 8.645, 2.076], [5.089, 9.656, 4.367]], "O": [[0.111, 4.103, 8.657], [3.07, 8.744, 8.226], [1.07, 1.815, 2.373], [8.965, 9.581, 1.489], [1.042, 1.344, 9.806], [10.534, 6.656, 7.867], [0.89, 8.902, 6.177], [7.378, 1.167, 6.51], [0.608, 9.702, 8.698], [7.478, 6.561, 3.928], [5.522, 1.687, 1.896], [6.375, 3.25, 9.808], [5.763, 4.213, 1.668], [10.478, 1.582, 7.553], [1.831, 6.236, 9.309], [7.026, 9.801, 3.439], [6.812, 5.004, 7.701], [1.745, 6.476, 5.325], [8.458, 6.699, 9.337], [1.215, 4.175, 3.397], [10.01, 8.105, 3.941], [6.353, 8.798, 5.693], [1.614, 7.244, 2.824], [4.41, 0.096, 5.997], [4.027, 3.621, 5.29], [3.96, 8.995, 10.469], [6.374, 10.12, 8.223], [3.284, 3.514, 1.674], [3.063, 1.087, 0.679], [6.862, 6.907, 1.181], [7.857, 1.144, 10.499], [5.204, 0.909, 9.809], [8.783, 9.429, 9.061], [9.984, 2.176, 4.471], [5.104, 2.52, 7.281], [2.796, 4.045, 7.509], [2.962, 0.705, 8.269], [5.738, 1.709, 4.525], [8.504, 2.532, 8.611], [8.502, 3.713, 6.113], [4.266, 9.783, 2.492], [5.521, 5.822, 5.753], [3.522, 6.368, 7.149], [1.34, 9.709, 3.581], [8.774, 9.574, 6.176], [4.689, 5.228, 9.211], [6.442, 9.406, 0.611], [0.925, 4.735, 0.777], [3.261, 8.647, 5.102], [3.259, 1.716, 3.825], [3.686, 6.632, 0.891], [3.846, 5.305, 3.439], [5.784, 7.626, 9.442], [8.136, 1.913, 2.786], [9.139, 4.693, 2.846], [0.665, 3.785, 6.279], [1.409, 9.714, 0.997], [2.96, 3.057, 9.701], [9.831, 2.543, 0.521], [8.559, 7.08, 6.228], [8.205, 4.682, 0.304], [5.046, 7.676, 3.526], [6.769, 4.028, 4.144], [2.341, 1.558, 6.141], [10.04, 7.333, 0.656]], "Zr": [[9.743, 0.766, 9.315], [6.687, 5.607, 9.613], [3.871, 6.651, 4.953]]}}, "run_times": ["melt and quench on the learned potential PET-MAD-S 1.6 (with VASP's single points, to correct its pressure), 6 runs (99 to 102 atoms): 5,128 to 9,338 s each on 4 vCPUs (AMD EPYC, Intel Xeon).", "r²SCAN+rVV10 relaxation in VASP, 6 runs (99 to 102 atoms): 317 to 631 s each on 16 vCPUs (AMD EPYC, Intel Xeon).", "r²SCAN response to a field in VASP, 4 runs (99 to 102 atoms): 836 to 2,712 s each on 16 vCPUs (AMD EPYC, Intel Xeon).", "r²SCAN+rVV10 force constants in VASP, 4 runs (99 to 102 atoms): 534 to 753 s each on 16 vCPUs (AMD EPYC, Intel Xeon).", "r²SCAN+rVV10 elastic constants in VASP, 6 runs (99 to 102 atoms): 989 to 1,462 s each on 16 vCPUs (AMD EPYC).", "HSE06 levels in VASP, 4 runs (99 to 102 atoms): 251 to 287 s each on 16 vCPUs (AMD EPYC, Intel Xeon).", "r²SCAN optical spectrum in VASP, 4 runs (99 to 102 atoms): 647 to 1,034 s each on 16 vCPUs (AMD EPYC)."]}